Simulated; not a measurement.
{"formula": "Na3PS4", "space_group": "P-42_1c", "property": "the optical frequencies, with the atoms that move in each", "method": {"name": "lattice dynamics at Γ, starting from the crystal as relaxed in PBE+D3", "program": "our DFT code", "run_in": "PBE+D3", "as_run": ["Our DFT code calculated the vibrations at Γ by perturbation theory in PBE+D3, for the relaxed crystal."], "in_general": "The harmonic frequencies at the zone centre of the primitive cell are calculated in the ground state's own method and magnetic order, for a metal or an insulator. They leave out the longitudinal shift, anharmonicity and the rest of the zone, so they can't show that a crystal is stable. Against 15 or more crystals' measurements, r²SCAN's and HSE06's highest frequency was typically 2 or 3% off, more if soft. Our DFT code gives the force constants, or VASP the forces on displaced atoms, from which our own scripts take them. The scripts impose the crystal's symmetry and the acoustic sum rule, and find the modes."}, "notes": ["Our DFT code calculated the vibrations at Γ by perturbation theory in PBE+D3, for the relaxed crystal."], "structure": {"cell": {"a": 6.832, "c": 6.956}, "sites": [["Na", "2a", 0, 0, 0], ["Na", "4d", 0, 0.5, 0.069], ["P", "2b", 0, 0, 0.5], ["S", "8e", 0.1565, 0.1924, 0.33]], "relaxed_in": "PBE+D3", "starting_structure": "a measured one from the Crystallography Open Database"}, "values": {"lowest_optical_vibration_at_Γ_in_cm⁻¹": 32, "highest_vibration_at_Γ_without_the_longitudinal_shift_in_cm⁻¹": 549}, "notes_on_the_results": {"notes": ["Optical vibrations at Γ in cm⁻¹, each with the element that has the largest share of its kinetic energy: 32 (×2, 67% Na), 71 (80% Na), 87 (×2, 62% Na), 103 (83% Na), 103 (57% S), 104 (×2, 45% S), 116 (×2, 55% S), 120 (55% S), 147 (×2, 65% S), 156 (82% S), 162 (×2, 87% Na), 163 (88% Na), 177 (×2, 67% Na), 190 (78% Na), 190 (53% Na), 198 (80% Na), 206 (×2, 69% Na), 213 (98% S), 214 (98% S), 214 (×2, 76% Na), 226 (98% S), 227 (99% S), 266 (88% S), 268 (80% S), 278 (×2, 86% S), 280 (×2, 76% S), 398 (100% S), 400 (100% S), 516 (62% P), 516 (×2, 62% P), 548 (65% P), 549 (×2, 65% P). In a polar crystal these are the transverse frequencies.", "Each element's frequency in cm⁻¹, if one of its atoms moved in every primitive cell, all in step, with the other atoms held, as a root mean square over sites and directions: Na 158, P 439 and S 264. The root mean square of all the frequencies at Γ, with the three acoustic ones as zero, is 261 cm⁻¹."]}, "run_times": {"this_calculation": ["Our DFT code, PBE+D3 DFPT Γ-point phonons with their ground state (16 atoms, 48 k-points): 1.7 min on 16 vCPUs (Intel Xeon)."]}}